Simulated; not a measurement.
{"step": "cyclo[CH(SiH)CHCHCHCH]* → (Cp)* + SiH*", "abbreviations": {"Cp": "cyclopentadienyl, C5H5"}, "face": "NiSi(111)", "about": "Part of a network of reactions for the thermal atomic layer deposition of NiSi on itself. The slab was cut from the crystal at rev-vdW-DF2's lattice (a = 5.156, b = 3.364, c = 5.600 Å), and is 8.2 Å thick, with its lowest 57% of atoms held and Ni and Si outermost. In rev-vdW-DF2 it had the lowest surface energy, by only 1 to 3%, of 39 endings of 9 low-index faces that aren't polar, each in its smallest cell, at chemical potentials midway between those of the film's equilibria with its two neighbouring solids. In rev-vdW-DF2's tests of this slab with Cl, CO and an adatom, a finer k-mesh than the energies' moved an energy of adsorption by up to 0.01 eV (0.8%), a wider cell (where the site was the same) by 0.009 eV (0.7%), and more held layers by 0.03 eV (2.3%), where the percentages are of those energies' mean size.", "method": "Plane-wave PAW DFT in our DFT code. rev-vdW-DF2 made the structures and vibrations, from starts that learned potentials proposed, and r²SCAN+rVV10, optB88-vdW and RPBE are single points on those structures. optB88-vdW is close kin to rev-vdW-DF2, so their agreement shows little, and RPBE has no dispersion, so it binds large fragments too weakly. A star marks what is adsorbed. Each fragment is alone in its cell on a clean face, where a film that grows is crowded and rough. Energies are electronic, with no zero-point energy unless they say so. The slab is Ni42Si48, with its lowest 51 atoms held, in a cell of 1.16 nm² by 25 Å, with a dipole correction. Its k-mesh is 2×2 shifted for structures and 3×3 shifted for energies, which are extrapolated from a Gaussian smearing of 0.2 eV. Each energy had a search for lower electronic states. rev-vdW-DF2's also tested for a magnet, and the other methods have spin only where it found one. Wavenumbers are with the slab held still, so by the reduced mass the stretch of a bond to one of its atoms is too low, by up to about half where that atom is much the lighter. Reactants and products are each at their lowest found, and apart, from runs that aren't among those timed here. Atoms count as bonded within 1.22 times the sum of their covalent radii plus 0.1 Å, and hollows of different stacking aren't told apart.", "search": "The learned potential PET-MAD began 18 scans and 40 guesses with the bonds half made, and refined the lowest, which it also tried at 24 other places. Another learned potential climbed from 32 copies of the lowest tops. DFT tried 3 of the lowest paths, and a lower one may exist. Moves between sites and conformers are taken to be faster than the step. One calculator jumped between all these structures, which is the likely cause of any warning on its trajectory's energy.", "known_errors": ["Against 15 barriers of small molecules on Ru, Rh, Ir and NiAl, derived from measurements (three are those of functionals that match molecular beams, one of them RPBE), the mean absolute error was 0.41 eV (46% of the mean size) in rev-vdW-DF2, 0.50 (55%) in r²SCAN+rVV10, 0.35 (39%) in optB88-vdW and 0.16 (18%) in RPBE. On average rev-vdW-DF2 put the 7 from the gas 0.56 eV (77%) too low, the 5 splittings on the surface 0.29 eV (31%) too low and the 3 recombinations 0.28 eV (22%) too high. In rev-vdW-DF2, 29 differences between them of over 0.2 eV (0.87 on average) were 58% off, and 86% had the right sign. So rev-vdW-DF2 missed our pass mark (0.2 eV and 25%, with differences under 50% off and 85% right in sign). RPBE met it. Trends between faces are barely tested. No measured case had a halogen, a precursor or a large ligand, or was on Mo or a silicide.", "A random 162 steps were searched again on PET-MAD alone, about three times as hard and from another seed. In rev-vdW-DF2 its top was over 0.1 eV lower (about 14% of a typical barrier) in 24, and that much higher in 11. Only 10 of the lower ones were converged saddles that lead to the products, and those were at most 0.5 eV lower.", "As a test of the program alone, VASP made r²SCAN+rVV10 single points on the same structures for 1099 steps of smaller fragments without spin. Its barriers differed from our DFT code's by a mean 0.004 eV (0.6% of their mean size), and by at most 0.03."], "outcome": "The top is a saddle that was converged on DFT's forces, with a negative curvature along its mode. DFT relaxations from its two sides gave the structures before and after it. Those could stop at 0.05 eV/Å, so either may be a shelf and no true minimum.", "top_above_the_reactants_eV": {"rev-vdW-DF2": 0.51, "r²SCAN+rVV10": 0.57, "optB88-vdW": 0.43, "RPBE": 0.32, "range": "0.25 eV, 55% of their mean size (0.14 eV without RPBE)"}, "reaction_energy_eV": {"rev-vdW-DF2": -0.94, "r²SCAN+rVV10": -1.15, "optB88-vdW": -0.91, "RPBE": -1.04, "range": "0.24 eV, 24% of their mean size (0.24 eV without RPBE)", "signs": "agree"}, "rates": {"about": "By transition-state theory, at kT/h over the highest in free energy of the top and the two sides, with no tunnelling, diffusion or count of equivalent paths. Where two fragments meet, a constant is per site, and is to be multiplied by both coverages. The adsorbate's atoms vibrate harmonically on a rigid slab, with imaginary modes and those under 50 cm⁻¹ raised to that, which understates the entropy of what is loosely bound.", "°C": [200, 300, 400], "forward": {"rev-vdW-DF2_zero_point_change_to_the_top_eV": -0.03, "rev-vdW-DF2_prefactor_over_the_top_at_300_°C_per_s": "6.4e+13", "log10_rate_constant_per_s": {"rev-vdW-DF2": [8.6, 9.6, 10.3], "r²SCAN+rVV10": [8.0, 9.1, 9.9], "optB88-vdW": [9.5, 10.3, 10.9], "RPBE": [10.7, 11.3, 11.7], "range": [2.7, 2.2, 1.8], "range_without_RPBE": [1.5, 1.2, 1.0]}}, "backward": {"rev-vdW-DF2_zero_point_change_to_the_top_eV": -0.03, "rev-vdW-DF2_prefactor_over_the_top_at_300_°C_per_s": "2.1e+13", "log10_rate_constant_per_s": {"rev-vdW-DF2": [-1.8, 0.9, 2.8], "r²SCAN+rVV10": [-4.7, -1.5, 0.7], "optB88-vdW": [-0.6, 1.8, 3.6], "RPBE": [-0.8, 1.7, 3.4], "range": [4.1, 3.3, 2.9], "range_without_RPBE": [4.1, 3.3, 2.9]}}}, "in_rev-vdW-DF2": {"apart": {"cyclo[CH(SiH)CHCHCHCH]*": "Si to 1 Ni and 1 Si; C to 1 Ni; C to 1 Si (×3)", "(Cp)*": "C to 1 Si (×3)", "SiH*": "Si to 2 Ni and 3 Si"}, "along_the_path": {"before": {"eV_against_the_top_on_the_structures_mesh": -0.44, "parting_Si1–C3_Å": 1.94, "bonded": "Si to 2 Si; C to 1 Si (×2)"}, "top": {"eV_against_the_top_on_the_structures_mesh": 0.0, "parting_Si1–C3_Å": 2.65, "bonded": "Si to 1 Ni and 3 Si; C to 1 Si (×2)"}, "after": {"eV_against_the_top_on_the_structures_mesh": -0.23, "parting_Si1–C3_Å": 3.35, "bonded": "Si to 1 Ni and 3 Si; C to 1 Si"}}, "at_the_top": {"bonds_to_the_slab_Å": {"Si1–Si(s)": [2.37, 2.4, 2.52], "Si1–Ni(s)": [2.47], "C5–Si(s)": [1.97], "C7–Si(s)": [2.05]}, "own_bonds_Å": {"Si1–H2": 1.5, "C3–C5": 1.49, "C5–C7": 1.54, "C7–C9": 1.46, "C3–C11": 1.42, "C9–C11": 1.38}, "bader_charge_e": -0.93, "bader_charges_e": {"Si1": 0.65, "C3": -0.11, "C5": -0.55, "C7": -0.46, "C9": -0.04, "C11": -0.02}, "work_function_eV": {"clean": 4.92, "with_it": 4.27}, "d_band_centre_of_the_bonded_atoms_when_clean_eV": -1.9, "largest_move_of_a_slab_atom_Å": 0.44, "wavenumbers_cm-1": "165i 110 115 179 208 251 270 284 312 519 547 611 624 731 746 773 819 853 896 923 966 985 1024 1050 1084 1154 1203 1286 1373 1441 2060 2887 2960 3090 3104 3123", "structure_Å": "Si1 0.00 0.00 0.98; H2 -0.15 0.56 2.37; C3 0.39 -2.20 2.41; H4 1.16 -1.52 2.79; C5 0.77 -3.51 1.81; H6 1.52 -3.99 2.47; C7 -0.55 -4.31 1.81; H8 -0.44 -5.37 2.10; C9 -1.48 -3.51 2.61; H10 -2.49 -3.82 2.84; C11 -0.92 -2.29 2.93; H12 -1.43 -1.49 3.47; Si(s) -1.08 -1.50 -0.56; Ni(s) -1.75 0.91 -0.50; Si(s) 0.30 2.07 -0.43; Si(s) 2.00 -0.35 -0.23; Si(s) 1.68 -3.62 0.06; Si(s) -1.38 -4.48 -0.06"}}, "run_times": ["a search for a fragment's poses with the learned potential PET-MAD (102 atoms): 878 s on 16 vCPUs (AMD EPYC).", "a search for a step's saddles with the learned potential PET-MAD (102 atoms): 1,244 s on 16 vCPUs (AMD EPYC).", "rev-vdW-DF2 search for a saddle and its ends in our DFT code, with the learned potential PET-MAD choosing the steps (102 atoms): 1,078 s on 16 vCPUs (AMD EPYC).", "rev-vdW-DF2 relaxation of a slab in our DFT code (90 atoms): 40 s on 16 vCPUs (AMD EPYC).", "rev-vdW-DF2 single point on a slab in our DFT code, with a search for lower electronic states, 3 runs (90 to 102 atoms): 27 to 382 s each on 16 vCPUs (AMD EPYC).", "r²SCAN+rVV10 single point on a slab in our DFT code, with a search for lower electronic states, 2 runs (90 to 102 atoms): 126 to 221 s each on 16 vCPUs (AMD EPYC).", "optB88-vdW single point on a slab in our DFT code, with a search for lower electronic states, 2 runs (90 to 102 atoms): 44 to 72 s each on 16 vCPUs (AMD EPYC).", "RPBE single point on a slab in our DFT code, with a search for lower electronic states, 2 runs (90 to 102 atoms): 29 to 54 s each on 16 vCPUs (AMD EPYC).", "searches for saddles and their ends with a learned potential, and not DFT (102 atoms): 28 s on one shared H100.", "rev-vdW-DF2 force constants of an adsorbate by finite differences in our DFT code, 2 runs (102 atoms): 741 to 800 s each on 16 vCPUs (AMD EPYC)."]}